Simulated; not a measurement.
{"formula": "TaCo2", "space_group": "I4_1/amd", "property": "relaxed structure and ground state", "method": {"name": "MS2", "program": "VASP 6.6.1", "in_general": "The crystal is relaxed with density functional theory in VASP, a plane-wave PAW code, using MS2, a meta-GGA functional, with spin. DFT starts from a learned potential's guess (PET-MAD or PET-OMat) where that lies near the starting structure, and from the starting structure too where the guess goes far. A few collinear magnetic orders are tried wherever a moment survives, and the relaxation keeps the starting symmetry unless such an order lowers it. All this is at 0 K, for perfectly ordered crystals, without zero-point energy, spin–orbit coupling, a Hubbard U or long-range dispersion forces. VASP gives the energies, forces and stresses, and our own optimiser moves the atoms and the cell, with the stress corrected for the finite cutoff. In our tests, runs on one structure settled in states up to 0.17 eV per atom apart, and volumes were up to 8% too small.", "caveats": ["In our tests on magnetic metals, MS2's runs in VASP on one structure settled in states up to 0.17 eV per atom apart."]}, "structure": {"origin_choice": 2, "cell": {"a": 4.627, "c": 7.087}, "sites": [["Ta", "4a", 0, 0.75, 0.125], ["Co", "8d", 0, 0, 0.5]], "relaxed_in": "MS2", "starting_structure": "a measured one from the Crystallography Open Database", "before_relaxation": {"space_group": "Fd-3m", "origin_choice": 2, "cell": {"a": 6.71}, "sites": [["Ta", "8a", 0.125, 0.125, 0.125], ["Co", "16d", 0.5, 0.5, 0.5]]}}, "values": {"volume_Å3_per_atom": 12.64, "density_g_per_cm3": 13.08, "formation_energy_eV_per_atom": -0.155, "band_gap_eV": 0.0, "magnetic_order": "antiferromagnetic", "net_spin_moment_μB_per_formula_unit": 0.0, "largest_atomic_spin_moment_μB": 0.99}, "measured": ["Measured at an unlisted temperature, in space group Fd-3m: a = 6.710 Å (Dopovidi Akademii Nauk Ukrains'koi RSR, Seriya A: Fiziko-Tekhnichni ta Matematichni Nauki, page 852, 1971; COD 1525074). The relaxed volume is 0.4% larger. The relaxed crystal is less symmetric than the measured one: its cell's shape differs by strains of up to 5.3%."], "notes_on_the_results": {"notes": ["Relaxed TaCo₂: space group I4_1/amd, 6 atoms in the primitive cell, 12.64 Å³ per atom, 13.08 g/cm³", "The crystal began in space group Fd-3m with 6 atoms in the primitive cell, and lost some of that symmetry.", "Neighbours: Ta has 12 Co (8 at 2.73 and 4 at 2.90 Å) and 4 Ta at 2.91 Å. Co has 6 Co (2 at 2.31 and 4 at 2.41 Å) and 6 Ta (4 at 2.73 and 2 at 2.90 Å) [icosahedron].", "Formation energy: −0.155 eV per atom, from bcc Ta (space group Im-3m) and ferromagnetic fcc Co (space group Fm-3m, not its usual form).", "Magnetism: antiferromagnetic, with no net moment. Spins are parallel out to 2.31 Å, and opposed in all of the Co–Co pairs at 2.41 Å. The spins form alternating (001) layers, 1.8 Å apart. In the usual cubic axes of the undistorted crystal, they are (100) layers. The moments within atomic spheres, whose radii are about 0.4 of each atom's shortest bond and so grow with it, are Co ±0.99 μB.", "This is the lowest state found from eight collinear starts. On the structure relaxed from parallel spins, rougher runs with fewer k-points give the states these energies in meV per Co, by the share of Co–Co pairs that are opposed: half at 2.35 Å and half at 4.08 Å (0.7 μB on Co), −80; this order (2/3 at 2.35 Å and 2/3 at 4.08 Å), −55; none at 2.35 Å and half at 4.08 Å (0.3 μB on only 3/4 of the Co), −26; 2/3 at 2.35 Å and 1/3 at 4.08 Å, −3.6; parallel (0.5 μB on Co), 0. With each relaxed and with the full k-points, this state lies 59 meV per Co below parallel spins. The order that is lowest in the list was relaxed too, and ended clearly higher. The list leaves out further states, from +4.7 up.", "Band gap (MS2): none, so it is a metal. The density of states at the Fermi level, averaged over about 0.1 eV, is 1.05 per eV per atom."]}, "run_times": {"this_calculation": ["VASP, MS2 single point, 15 runs: from 3.1 min (6 atoms, 4×4×4 k-mesh, spin-polarised, light settings) to 2.3 h (6 atoms, 7×7×7 k-mesh, spin-polarised, light settings) on 4 vCPUs, summing to 5.9 h.", "VASP, MS2 single point, 4 runs (spin-polarised): from 7.0 min (6 atoms, 600 k-points) to 2.0 h (6 atoms, 7×7×7 k-mesh, light settings) on 16 vCPUs (AMD EPYC), summing to 3.9 h.", "The learned potential PET-OMat, finite-difference Hessian to precondition DFT's relaxation, 11 runs (6 atoms): 7 to 14 s each on 4 vCPUs (AMD EPYC), summing to 1.8 min.", "VASP, MS2 relaxation, 11 runs (6 atoms, spin-polarised): from 8.3 min (245 k-points, 3 steps) to 48 min (7×7×7 k-mesh, 3 steps) on 16 vCPUs, summing to 5.0 h.", "VASP, MS2 single point with band energies (6 atoms, 600 k-points, bands at 280 k-points, spin-polarised): 31 min on 16 vCPUs (Intel Xeon).", "Together these used 173 vCPU-hours."]}}